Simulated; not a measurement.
{"formula": "MgAlF5·2H2O", "space_group": "Imma", "property": "lattice thermal conductivity", "of": {"temperature_K": 300}, "method": {"name": "the phonons' Boltzmann equation with three-phonon, four-phonon and isotope scattering, and wave-like tunnelling between branches, on forces from r²SCAN", "program": "The DFT code, phono3py 4.13 and FourPhonon 1.3, with our own scripts for the force constants", "known_error": "In our tests near 300 K, some in PBEsol, crystals that were too anharmonic for this method or had imaginary modes came out at 0.3 to 4 times the measured value."}, "notes": ["An element's sites are numbered in the order in which the structure lists them.", "Wavevectors q are in the reciprocal axes of the conventional cell. After ≡ comes the shortest equivalent one.", "The remaining notes are on the crystal's structure and ground state.", "The gap in r²SCAN is typically 20 to 30% too narrow, by our tests."], "caution": "Some of these results are doubtful; see the notes after them.", "structure": {"cell": {"a": 7.101, "b": 10.251, "c": 6.545}, "sites": [["Mg", "4a", 0, 0, 0], ["Al", "4c", 0.25, 0.25, 0.25], ["O", "8h", 0, 0.0722, 0.7062], ["H", "16j", 0.1081, 0.0927, 0.6216], ["F", "4e", 0, 0.25, 0.324], ["F", "16j", 0.2044, 0.1259, 0.0625]], "relaxed_in": "r²SCAN", "starting_structure": "a measured one from the Crystallography Open Database"}, "values": {"conductivity_W_per_m_K": null}, "ground_state": {"method": "r²SCAN", "program": "dft", "energy_above_hull_meV_per_atom": 0, "magnetic_order": "none"}, "notes_on_the_results": {"notes": ["The conductivity isn't settled, since the calculation gives its phonons a mean width of 60.1% of their frequencies, counting none as over 100%, which is too wide for the method, whose limit is 8%. That width may be the method's error, since the crystal has stiff bonds, with phonons up to 3709 cm⁻¹, and where such bonds swing, as in a molecular ion, this method can overstate four-phonon scattering. Without four-phonon scattering, whose calculated rates are unsure once they are so high, the mean width would be 3.2%. The fitted force constants give no imaginary phonon.", "The solution itself came to 1.51 W/(m K), as a mean over directions. That and the figures below may be far off, and count as no values. In our tests, crystals that were too anharmonic mostly came out at 0.4 to 0.9 times their measured conductivities, but CuI at 4 times. The force constants were fitted to the forces in 54 randomly displaced supercells, with Born charges found by perturbation theory with r²SCAN.", "By direction, the solution came to 2.09 W/(m K) along a, 1.10 along b and 1.34 along c.", "The heat capacity is 2.93 MJ/(m³ K). In displacements as large as classical thermal motion's, the cubic forces are 18% of the harmonic ones. The strongest bonds set that figure, which says little of a loosely held atom. Over all the modes, most of which carry little heat, the phonons' widths are on average 60.1% of their frequencies, and would be 3.2% without four-phonon scattering. Four-phonon collisions make 72% of the scattering of those that carry the heat.", "Half of the heat is carried by phonons below 63 cm⁻¹, and nine tenths below 186, in a spectrum that reaches 3709 and whose widest gap runs from 1726 to 3624. Half is carried by free paths of over 9.0 nm, in modes that hold 0.22% of the heat capacity. Half is carried by phonons that are faster than 4.1 km/s, and half by those that live longer than 2.2 ps. These medians follow whichever modes still carry the heat, so more scattering can raise them.", "By frequency, 35% of the heat is carried below 50 cm⁻¹, and from there, in steps of 25 cm⁻¹, the shares are 36, 9, 4, 2, 2, 5, 2 and 2%, with 3% above 250. By branch, counted from the lowest at each wavevector, the first 6 carry 26, 28, 27, 1, 1 and 1%, and the other 72 together 17%.", "These are the 8 modes with the largest shares of the heat on this mesh of 210 wavevectors, each with its number of equivalent wavevectors, its frequency, speed and lifetime, and their joint share: branch 3 at q = (1/5, 0, 0), ×2, 74 cm⁻¹, 7.5 km/s, 3.0 ps, 10.3%; branch 2 at q = (0, 1/3, 0), ×2, 49 cm⁻¹, 4.4 km/s, 5.5 ps, 7.6%; branch 1 at q = (1/5, 0, 0), ×2, 39 cm⁻¹, 4.1 km/s, 7.3 ps, 7.5%; branch 3 at q = (0, 0, 1/7), ×2, 43 cm⁻¹, 5.6 km/s, 4.8 ps, 6.2%; branch 3 at q = (0, 1/3, 0), ×2, 71 cm⁻¹, 5.8 km/s, 2.4 ps, 5.8%; branch 2 at q = (0, 1/3, 1/7), ×4, 56 cm⁻¹, 4.1 km/s, 2.2 ps, 4.0%; branch 1 at q = (1/5, 0, 1/7), ×4, 45 cm⁻¹, 3.6 km/s, 3.2 ps, 3.8%; branch 1 at q = (1/5, 1/3, 0), ×4, 57 cm⁻¹, 3.5 km/s, 2.0 ps, 2.7%. The modes nearest Γ also stand for the longer waves that the mesh misses, so their shares, and those of the lowest frequencies, depend on the mesh. The four-phonon rates are sampled at random, so the lifetime and share of a mode that is scattered mostly that way can be far off.", "It would be 190% higher without four-phonon scattering, the same with one isotope of each element, and the same by relaxation times. The rise without four-phonon scattering is more than those collisions' share suggests, partly since it rests on modes with little other scattering, which are sampled coarsely. Tunnelling between modes gives 65% of it, or 0.99 W/(m K), which is left out of the shares of the heat above. Our own correction for the longest sound waves, which phono3py's mesh samples poorly, gives 9% of the conductivity. In grains of 100 nm, whose walls scatter every phonon, it is 1.44 W/(m K), or 95% as much. That includes 0.99 W/(m K) of tunnelling, which was calculated again with the walls' scattering added to the modes' widths. Of the heat in those grains, tunnelling aside, half is carried below 69 cm⁻¹ and nine tenths below 192, and the lowest three branches carry 78%. With tunnelling, the conductivity within such a grain is 2.00 W/(m K) along a, 1.03 along b and 1.30 along c. Tunnelling isn't calculated again for the mean values without four-phonon scattering and with one isotope of each element, but is held at 0.99 W/(m K).", "By the fitted force constants, the lowest optical mode at Γ is 112 cm⁻¹, with 89% of its kinetic energy on F (89% on F2); and the lowest mode of the waves that double the cell, at the zone-boundary point q = (0, 0, 1) ≡ (0, 1, 0), is 58 cm⁻¹, with 62% of its kinetic energy on F (62% on F2), 18% on Mg and 17% on O. A mode can be low because its atoms are heavy, so these shares needn't show which atom is held most loosely.", "At 300 K its phonons are strongly damped. Heat then also shifts their frequencies, which is left out, and can change the value by a third or more. The widths and the four-phonon share may be too high, and the conductivity too low, since the crystal has stiff bonds, with phonons up to 3709 cm⁻¹, and where such bonds swing, as in a molecular ion, this method can overstate four-phonon scattering. Hydrogen's zero-point motion is large, and its effect on the force constants is left out. In our test, r²SCAN gave LiH 1.5 times its measured conductivity, and NaH 3 times a pressed pellet's.", "A separate calculation of its harmonic spectrum, by frozen waves, found no imaginary mode at its own wavevectors."]}, "run_times": {"this_property": ["Drawing of randomly displaced supercells: 3 s on 4 vCPUs (AMD EPYC).", "r²SCAN single point, 54 runs: from 6 s (78 atoms, 2×2×2 k-mesh) to 15 s (130 atoms, 4 k-points) on 16 vCPUs (AMD EPYC), summing to 9.6 min.", "r²SCAN single point, 4 runs: from 10 s to 17 s (both of those: 78 atoms, 4 k-points) on 4 vCPUs (AMD EPYC), summing to 58 s.", "r²SCAN DFPT permittivity and Born charges with their ground state (26 atoms, 48 k-points, further k-points of its own for the field's response): 11 s on 16 vCPUs (AMD EPYC).", "phono3py and FourPhonon, phonon Boltzmann transport with three-phonon scattering and randomly sampled four-phonon processes, after a fit of force constants to given forces (26 atoms, 210 three-phonon q-points): 6.7 min on 16 vCPUs (Intel Xeon).", "Together these used 4.5 vCPU-hours."]}}